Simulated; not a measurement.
{"formula": "Na3AcBi2Se6", "space_group": "C2/m", "property": "relaxed structure and formation energy", "method": {"name": "r²SCAN+rVV10", "program": "dft", "known_error": "On compounds with a large volume per atom in our tests, it missed measured formation enthalpies by 0.06 eV per atom and volumes by 1.7% on average."}, "notes": ["A learned potential took the relaxation's first steps, and DFT finished it. No distortion of lower symmetry was looked for, except any that an order of spins or orbitals brings, so the crystal may be unstable against one.", "The values with spin–orbit coupling rest on a further run, with no atom moved. All the others leave it out. In our tests on four compounds of Pb, formation energies lay 0.12 eV per atom below measured enthalpies on average without the coupling, and 0.03 below with it.", "The hull is built from a list of measured and predicted phases of these elements, in the same method. Most of those were relaxed by a learned potential and then loosely by DFT, which in a few left the potential's cell as it was.", "Without spin–orbit coupling, which lowers free atoms of Tl, Pb, Bi and Po, the cohesive energy is too high.", "A label such as Na1 counts that element's sites, in the structure's order.", "The formation energy is relative to bcc Na, rhombohedral Bi, fcc Ac and trigonal Se.", "Our list of phases has no other structure of this formula, so none was compared.", "Actinium has no stable isotope, so this crystal is radioactive.", "Without spin–orbit coupling, the gap in r²SCAN+rVV10 of a compound of Pb, Bi or Po can be far wider than the real one, as it is in PbTe and Bi₂Te₃.", "With spin–orbit coupling a gap in r²SCAN+rVV10 is usually too narrow, so it needn't be nearer the real one than the gap without."], "structure": {"cell": {"a": 7.407, "b": 12.842, "c": 7.388, "beta": 109.53}, "sites": [["Na", "2a", 0, 0, 0], ["Na", "4g", 0, 0.3323, 0], ["Bi", "4h", 0, 0.167, 0.5], ["Ac", "2d", 0, 0.5, 0.5], ["Se", "4i", 0.2354, 0, 0.7469], ["Se", "8j", 0.2454, 0.1738, 0.2562]], "relaxed_in": "r²SCAN+rVV10", "before_relaxation": {"source": "a calculated one from the Alexandria database", "space_group": "C2/m", "cell": {"a": 7.484, "b": 12.973, "c": 7.532, "beta": 109.29}, "sites": [["Na", "2a", 0, 0, 0], ["Na", "4g", 0, 0.3301, 0], ["Bi", "4h", 0, 0.1667, 0.5], ["Ac", "2d", 0, 0.5, 0.5], ["Se", "4i", 0.2346, 0, 0.7427], ["Se", "8j", 0.2476, 0.1733, 0.2607]]}}, "values": {"formation_energy_eV_per_atom": -1.238, "energy_above_hull_meV_per_atom": 1, "cohesive_energy_eV_per_atom": 3.62, "band_gap_eV": 2.38, "gap_is_direct": false, "least_direct_gap_eV": 2.53, "density_g_per_cm3": 5.96, "volume_Å3_per_atom": 27.59, "magnetic_order": "none", "formation_energy_with_spin_orbit_eV_per_atom": -1.185, "band_gap_with_spin_orbit_eV": 1.69, "least_direct_gap_with_spin_orbit_eV": 1.85, "dimensions_of_bonding": 3, "is_polar": false, "nearest_neighbours_Å": {"Bi–Se": 2.95, "Na–Se": 2.95, "Ac–Se": 3.08}, "neighbours": {"Na1": "6 Se (2 at 2.95 and 4 at 3.09 Å) [NaSe₆ octahedron]", "Na2": "6 Se (2 at 2.95 and 4 at 3.09 Å) [NaSe₆ octahedron]", "Bi": "6 Se (2 at 2.95, 2 at 2.96 and 2 at 2.97 Å) [BiSe₆ octahedron]", "Ac": "6 Se (4 at 3.08 and 2 at 3.09 Å) [AcSe₆ octahedron]", "Se1": "3 Na (1 at 2.95 and 2 at 3.09 Å), 2 Bi at 2.97 Å and 1 Ac at 3.09 Å", "Se2": "2 Bi at 2.95 and 2.96 Å, 3 Na (1 at 2.95 and 2 at 3.09 Å) and 1 Ac at 3.08 Å"}, "lowest_mixture_of_other_formulas": [{"formula": "NaBiSe2", "space_group": "R-3m", "share_of_atoms": 0.667, "formation_energy_eV_per_atom": -0.859, "structure_is_from": "the Materials Project"}, {"formula": "NaAcSe2", "space_group": "R-3m", "share_of_atoms": 0.333, "formation_energy_eV_per_atom": -2.0, "structure_is_by_analogy": true}], "energy_above_that_mixture_meV_per_atom": 1}, "notes_on_the_results": {"notes": ["Through its 6 Se, each Na shares edges with 6 Na, 4 Bi and 2 Ac, and corners with 4 Bi and 2 Ac. Through its 6 Se, Bi shares edges with 6 Na, 3 Bi and 3 Ac, and corners with 6 Na. Through its 6 Se, Ac shares edges with 6 Na and 6 Bi, and corners with 6 Na.", "No moments survive from a start with parallel spins.", "The band gap is indirect, from the zone-boundary point k = (0, 1, 0) to the zone-boundary point k = (0, 0, 0.5). The least direct gap lies at the zone-boundary point k = (0, 0, 0.5). Here k is in the reciprocal axes of the conventional cell."]}, "run_times": {"relaxation_and_ground_state": ["The learned potential PET-MAD, first guess at the structure, which DFT may not use (12 atoms): 14 s on 4 vCPUs (AMD EPYC).", "r²SCAN+rVV10 single point, 2 runs (12 atoms, 3×3×3 k-mesh): 42 s and 89 s (spin-polarised) on 4 vCPUs (Intel Xeon).", "r²SCAN+rVV10 single point (12 atoms, 5×5×5 k-mesh): 11 s on 16 vCPUs (AMD EPYC).", "r²SCAN+rVV10 relaxation (12 atoms, 3×3×3 k-mesh, 6 steps): 39 s on 16 vCPUs (AMD EPYC).", "r²SCAN+rVV10 single point with band energies, 2 runs (12 atoms, 3×3×3 k-mesh): 12 s (bands at 77 k-points) and 22 s (bands at 45 k-points) on 16 vCPUs.", "r²SCAN+rVV10 single point with band energies (12 atoms, 3×3×3 k-mesh, bands at 10 k-points): 49 s on 4 vCPUs (Intel Xeon).", "r²SCAN+rVV10+SOC single point with band energies, 2 runs (12 atoms, 3×3×3 k-mesh): 35 s (bands at 10 k-points) and 5.9 min (with a search for the band edges over many further k-points) on 16 vCPUs (AMD EPYC).", "Together these used 2.3 vCPU-hours."]}}